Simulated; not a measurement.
{"formula": "Y10CoAl3", "space_group": "P6_3/mmc", "property": "magnetic ground state among collinear orders", "method": {"name": "r²SCAN", "program": "dft", "known_error": "On metals of V to Ni other than oxides and halides in our tests, it told rightly whether a magnet has a net moment or is an antiferromagnet in 82 of 96, made strong magnets' net moments 14% too large on average, and gave moments to 13 of 22 that have no magnetic order. Its competing phases and elements may have used one too. Put on one zero, their energies agreed within 0.13 meV per atom in nine of ten, but about one magnetic run in fifty ended in another state."}, "notes": ["The moments are spins alone, and a site's is that within a sphere whose radius is about 0.4 of its atom's shortest bond.", "A label such as Y1 counts that element's sites, in the structure's order.", "The polarisation is averaged over about 0.1 eV.", "Moments that are too large can reverse the polarisation's sign, as they do in iron.", "r²SCAN puts the magnetic metals Cr, Fe and Co too low in energy beside many of their compounds, so one that has been made can seem unstable, most of all where that element is among its competing phases.", "In our tests r²SCAN made most magnetic metals' net moments too large, a few by over half. A weak moment can be several times too large, and even a large one may not be real."], "caution": "Some of these results are doubtful; see the notes after them.", "structure": {"cell": {"a": 9.597, "c": 9.586}, "sites": [["Y", "2a", 0, 0, 0], ["Y", "6h", 0.5421, 0.0842, 0.25], ["Y", "12k", 0.2092, 0.4184, 0.0638], ["Co", "2c", "1/3", "2/3", 0.25], ["Al", "6h", 0.8867, 0.7734, 0.25]], "relaxed_in": "r²SCAN", "starting_structure": "a calculated one from the Materials Cloud three-dimensional crystals database, as copied in the data set Massive Atomic Diversity"}, "values": {"magnetic_order": "ferrimagnetic", "kind_of_order_is_decided_in_this_method": true, "net_moment_μB_per_formula_unit": 1.5, "magnetisation_T": 0.046, "site_moments_μB": {"Y1": 0.13, "Y2": 0.09, "Y3": 0.07, "Co": -0.7}, "spin_polarisation_at_fermi_level_percent": 23, "list_of_orders": [{"order": "spins opposed in 2/3 of the Co–Co pairs at 7.33 Å", "energy_meV_per_magnetic_atom": -0.1}, {"order": "parallel spins on Co", "energy_meV_per_magnetic_atom": 0}, {"order": "spins opposed in half of the Co–Co pairs at 7.33 Å", "energy_meV_per_magnetic_atom": 5.0}, {"order": "spins opposed in 1/3 of the Co–Co pairs at 7.33 Å", "energy_meV_per_magnetic_atom": 7.1}, {"order": "spins opposed in all of the Co–Co pairs at 7.33 Å (0.5 μB on Co)", "energy_meV_per_magnetic_atom": 16.0}]}, "ground_state": {"method": "r²SCAN", "program": "dft", "energy_above_hull_meV_per_atom": 14}, "notes_on_the_results": {"notes": ["By their coarse meshes of k-points, the list's energies can be several meV off.", "The largest moments, on Co, are outweighed by an opposed spin that is spread over the other atoms and between them.", "This is the lowest state found from six collinear starts. The list's distances and energies, per Co, are from rougher runs with fewer k-points, on the structure relaxed from parallel spins. With the two compared states relaxed and with the full k-points, the best other state whose large spins aren't parallel lies 5.0 meV per Co higher. The list leaves out the state without moments, which lies at +17.2."]}}